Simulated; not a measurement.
{"formula": "VPdAu", "space_group": "C2/c", "property": "orbital make-up of the electronic states", "method": {"name": "r²SCAN, with Löwdin's projections of the states", "program": "our DFT code", "known_error": "In our tests on 61 crystals, our DFT code and VASP agreed within 0.05 eV on a centre and 1 point on a share nine times in ten, but another choice of orbitals often changes a share by 10 to 60% of itself, and typically moves a centre by 0.1 eV, or by 0.3 for an early metal's d and 0.7 for a metal's p."}, "notes": ["Our DFT code projects the states on free atoms' orbitals, made orthogonal by Löwdin's method, and our own script averages over energy, so counts and shares are approximate.", "A shell's centre is the mean energy of the middle 80% of its filled states, over all its element's atoms, and its marks are the means around their 10% and 90% points. Its count includes its share of the bonds, so a formally empty shell has one too.", "Energies are from the Fermi level, and states are counted down to −12 eV, or −17 for V 3d. A shell may have gaps between its marks, so its centre is a mean and needn't be a level. Weight in a distant band can pull a mark far out, and the centre too.", "Densities of states are of both spins, and are converged to about 5%, except beside narrow peaks and in dips. Those at the Fermi level are averaged over about 0.1 eV, so beside a steep edge they take in its tail.", "The rest of the states lies in shells that aren't named, such as most elements' outer s, or in no orbital, as between the atoms. Most metals' empty p shells aren't projected on, so their neighbours' counts and shares take in part of that weight.", "These states are calculated without spin–orbit coupling, which would split Au 5d.", "The remaining notes are on the crystal's structure and ground state.", "r²SCAN can give a metal moments that are too large, or that the real one lacks, and can choose the wrong order.", "r²SCAN's large moments on V made several metals' volumes over 5% too large in our tests."], "caution": "The crystal's structure or ground state is in some doubt; see the notes after the results.", "values": {"filled_shells": {"V 3d": {"electrons_per_atom": 3.8, "centre_eV": -1.59, "lower_mark_eV": -4.9, "upper_mark_eV": -0.3}, "Pd 4d": {"electrons_per_atom": 9.3, "centre_eV": -3.06, "lower_mark_eV": -5.4, "upper_mark_eV": -1.4}, "Au 5d": {"electrons_per_atom": 9.6, "centre_eV": -5.08, "lower_mark_eV": -6.3, "upper_mark_eV": -2.6}}, "states_at_the_fermi_level_per_eV_per_atom": 0.53, "mean_states_per_eV_per_atom_in_ranges_from_the_fermi_level": {"−1.5 to 0 eV": 0.89, "−0.3 to 0 eV": 0.74, "0 to 0.3 eV": 0.64, "0 to 1.5 eV": 0.73}, "shares_at_the_fermi_level_percent": {"V 3d": 63, "Pd 4d": 13, "Au 5d": 8, "the rest": 16}, "states_at_the_fermi_level_per_eV_per_atom_of_its_element": {"V 3d": 1.0, "Pd 4d": 0.21, "Au 5d": 0.13}}, "structure": {"cell": {"a": 4.841, "b": 8.324, "c": 4.921, "beta": 109.76}, "sites": [["V", "4e", 0, 0.0908, 0.25], ["Pd", "4e", 0, 0.4224, 0.25], ["Au", "4e", 0, 0.7579, 0.25]], "relaxed_in": "r²SCAN", "starting_structure": "a calculated one from the Alexandria database"}, "ground_state": {"method": "r²SCAN", "program": "our DFT code", "energy_above_hull_meV_per_atom": 57, "magnetic_order": "antiferromagnetic"}, "notes_on_the_results": {"notes": ["Within 1.5 eV of the Fermi level the density of states, per eV and atom and averaged over about 0.1 eV, is highest (1.12) at −0.45 eV. Within 1.5 eV of the Fermi level it is lowest (0.53) at +0.05 eV.", "The remaining notes are on the crystal's structure and ground state.", "The crystal lies 57 meV per atom above another structure of this formula, one from Alexandria in space group C2/c too but with its atoms arranged differently.", "A non-collinear magnetic order, of which none was calculated, is likely to be lower.", "In its magnetic order, a distortion strains the crystal by up to 0.3% and shifts atoms by up to 0.02 Å, which is averaged out in the structure that is given."]}, "run_times": {"this_property": ["Our DFT code, r²SCAN single point with density of states (12 atoms, 280 k-points, 1,755-point k-mesh for the density of states, spin-polarised): 12 min on 16 vCPUs (Intel Xeon)."]}}